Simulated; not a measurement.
{"formula": "Y4N2Te3", "space_group": "C2/m", "property": "spin–orbit splittings at the band edges", "method": {"name": "r²SCAN with spin–orbit coupling", "program": "dft", "known_error": "In our tests on 11 semiconductors with no atom heavier than tellurium, r²SCAN's split-off energies were typically 5% under the measured ones (in Carrier and Wei, arXiv:cond-mat/0403409), while its gaps are usually too narrow, and its spin splittings have had only one test against measurement (Sakano et al., arXiv:1205.3005)."}, "notes": ["The bands, and so the gap, were made self-consistent with spin–orbit coupling, with no atom moved.", "The crystal has an inversion, which with time reversal keeps every level twofold, so no band's spins are split.", "Coordinates of k are in the reciprocal axes of the conventional cell.", "The remaining notes are on the crystal's structure and ground state.", "Without spin–orbit coupling, a narrow gap in r²SCAN+rVV10 of a compound of Sb, Te, Hg or Tl can be too wide as well as too narrow."], "caution": "The crystal's structure or ground state is in some doubt; see the notes after the results.", "values": {"r²SCAN_gap_without_the_coupling_eV": 0.8, "r²SCAN_gap_with_the_coupling_eV": 0.75, "valence_top_at": "near k = (0.58, 0, 0.4)", "conduction_bottom_at": "zone-boundary point k = (1, 0, −0.5)", "valence_spin_splitting_meV": 0, "valence_spin_splitting_coefficient_α_eV_Å": 0, "conduction_spin_splitting_meV": 0, "conduction_spin_splitting_coefficient_α_eV_Å": 0}, "structure": {"cell": {"a": 16.437, "b": 4.066, "c": 7.247, "beta": 104.84}, "sites": [["Y", "4i", 0.2109, 0, 0.1483], ["Y", "4i", 0.4299, 0, 0.2266], ["N", "4i", 0.3188, 0, 0.0089], ["Te", "2a", 0, 0, 0], ["Te", "4i", 0.1427, 0, 0.5426]], "relaxed_in": "r²SCAN+rVV10", "starting_structure": "a calculated one from the Alexandria database"}, "ground_state": {"method": "r²SCAN+rVV10", "program": "dft", "energy_above_hull_meV_per_atom": 87, "magnetic_order": "none"}, "notes_on_the_results": {"notes": ["Without the coupling, neither edge is a threefold level that lies clear of the other bands, so no split-off energy is given.", "The remaining notes are on the crystal's structure and ground state.", "The crystal's relaxation moved far from the starting structure.", "Another structure of this formula, one built by analogy with a form of Dy₄N₂Te₃, in space group P2_1/c, lies 86 meV per atom below the crystal."]}, "run_times": {"this_property": ["r²SCAN single point, 2 runs (9 atoms): 9 s (48 k-points) and 20 s (200 k-points) on 4 vCPUs (Intel Xeon).", "r²SCAN single point with band energies (9 atoms, 120 k-points, bands at 174 k-points): 14 s on 16 vCPUs (Intel Xeon).", "r²SCAN single point with band energies (9 atoms, 120 k-points, bands at 28 k-points): 22 s on 4 vCPUs (Intel Xeon).", "r²SCAN+SOC single point with band energies (9 atoms, 80 k-points, with a search for the band edges over many further k-points): 18 s on 16 vCPUs (Intel Xeon).", "Together these used 12 vCPU-minutes."]}}